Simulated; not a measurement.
{"material": "LaRh₂ on Si(111)", "family": "metallic compounds on silicon and germanium", "design": {"semiconductor": "Si", "face": "(111)", "contact": "LaRh2"}, "name": "LaRh₂ on Si(111)", "semiconductor": "Si", "semiconductor_face": "(111)", "contact": "LaRh2", "contact_structure": "relaxed from COD 1539384", "contact_space_group": "Fd-3m", "spin": "none, so any magnetic order is left out", "terminating_element": null, "segregated_element": null, "method": "Periodic cells of alternating semiconductor and contact, each with two interfaces and its own orientation of the contact, which takes the strain. The learned potential PET-MAD chose each cell's endings and arrangement. Our DFT code then relaxed all but the semiconductor's middle in r²SCAN (PAW, 480 eV). A barrier joins r²SCAN's Fermi level to the bulk's HSE06 band edges through the electrostatic potential in that middle, with spin–orbit coupling in the valence edge. It and the interface energy are means of the cell's two interfaces. The interface energy is against the bulk semiconductor and the strained contact, whose strain energy is the learned potential's, at the chemical potentials given, which are in the middle of any range that is left free, and against the pure element for any added atoms. That with no reservoir has each cell at the potentials that favour it least, of those that the two crystals allow. A relaxation has settled once its forces are under 0.12 eV/Å and the next step promises under 0.03 eV, or once they are under 0.35 eV/Å and two steps have gained under 0.03 eV.", "check_against_measurements": {"summary": "This method failed its comparison with measurements on such contacts. Against published barriers of 12 compound contacts on Si and Ge, half of them sputtered nitrides and most with one reading, it was 0.30 eV off (root mean square). The difference between two contacts was 0.36 eV off, which is worse than the 0.26 eV of predicting none, and had the right sign in only 7 of 18 pairs that differ by 0.2 eV or more. Three of the nitrides, including the worst miss, had an amorphous layer at the interface, which the calculation lacks, but it fails without them too. SiGe and interface energies are unchecked. So these values are this method's, and aren't known to be a real contact's.", "properties": {}}, "notes": ["every interface is clean and at 0 K; the search lets the outer 3 to 4 Å of each crystal mix, which for a reactive metal can take up most or all of the contact, as that may be only 11 Å thick", "the search is short and can miss the lowest arrangement, and the barriers have no image lowering or band bending", "the k-mesh is shifted to leave out the zone's centre, so states at a band's very edge aren't sampled; a negative barrier means that the Fermi level lies in the band, and its size is rough", "VASP supplied the band edges' small steps from the k-mesh to the true extrema, and the spin–orbit shift"], "caution": "Some of these results are doubtful; see the notes after them.", "electron_barrier_eV": 0.62, "hole_barrier_eV": 0.5, "hse06_band_gap_eV": 1.12, "interface_energy_J_per_m2": -1.44, "interface_energy_with_no_reservoir_J_per_m2": -1.1, "values_are": "means over the cells", "cells_without_a_result": 0, "barrier_standard_error_eV": 0.08, "barrier_standard_error_is": "from the 0.14 eV by which such a contact's cells usually scatter", "chemical_potentials_against_the_elements_eV": {"Si": 0.0, "La": -1.1, "Rh": -0.55}, "cells": [{"contact_face": "(111)", "contact_strains_percent": [6.7, 6.7], "area_angstrom2": 115.3, "formula": "La24Rh62Si130", "electron_barrier_eV": 0.62, "hole_barrier_eV": 0.5, "interface_energy_J_per_m2": -1.22, "depth_of_the_deepest_atom_whose_bonding_differs_from_the_bulks_angstrom": 4.1, "k_mesh": [4, 4, 1], "largest_force_eV_per_angstrom": 0.05, "relaxation_settled": true, "thickest_mixed_layer_angstrom": 3.0, "contact_atoms": 86, "contact_atoms_over_3.6_angstrom_from_the_semiconductors": 35, "structure_from_the_learned_potential": {"lattice_angstrom": [[11.539, 0.0, 0.0], [-5.77, 9.993, 0.0], [1.3, -0.358, 35.33]], "species": ["La", "La", "La", "La", "Rh", "Rh", "Rh", "Rh", "La", "La", "La", "La", "Si", "Si", "Si", "Si", "Rh", "Si", "Rh", "Si", "Rh", "Si", "Rh", "Rh", "Rh", "Rh", "Rh", "Si", "Rh", "Si", "Si", "Rh", "Si", "Si", "Rh", "Si", "Si", "Rh", "Rh", "Si", "Si", "Si", "Si", "Si", "Si", "Si", "Si", "Si", "Si", "Si", "Si", "Si", "Si", "Si", "Si", "Si", "Si", "Si", "Si", "Si", "Si", "Si", "Si", "Si", "Si", "Si", "Si", "Si", "Si", "Si", "Si", "Si", "Si", "Si", "Si", "Si", "Si", "Si", "Si", "Si", "Si", "Si", "Si", "Si", "Si", "Si", "Si", "Si", "Si", "Si", "Si", "Si", "Si", "Si", "Si", "Si", "Si", "Si", "Si", "Si", "Si", "Si", "Si", "Si", "Si", "Si", "Si", "Si", "Si", "Si", "Si", "Si", "Si", "Si", "Si", "Si", "Si", "Si", "Si", "Si", "Si", "Si", "Si", "Si", "Si", "Si", "Si", "Si", "Si", "Si", "Si", "Si", "Si", "Si", "Si", "Si", "Si", "Si", "Si", "Si", "Si", "Si", "Si", "Rh", "Si", "Rh", "Si", "Si", "Rh", "Rh", "Rh", "Rh", "Si", "Rh", "Rh", "Rh", "Rh", "Si", "Rh", "Si", "Si", "Rh", "Rh", "Si", "Si", "Si", "Si", "Si", "Rh", "La", "La", "La", "La", "Rh", "Rh", "Rh", "La", "La", "La", "La", "Rh", "Rh", "Rh", "Rh", "Rh", "Rh", "Rh", "Rh", "Rh", "Rh", "Rh", "Rh", "La", "La", "La", "La", "Rh", "Rh", "Rh", "Rh", "La", "La", "La", "La", "Rh", "Rh", "Rh", "Rh", "Rh", "Rh", "Rh", "Rh", "Rh", "Rh", "Rh", "Rh"], "cartesian_positions_angstrom": [[3.056, 6.623, -15.036], [6.403, 1.724, -14.859], [-2.83, 6.902, -14.42], [0.376, 1.531, -14.282], [0.491, 5.047, -14.139], [9.053, 0.052, -14.031], [6.153, 4.935, -13.913], [3.699, 0.354, -13.767], [3.384, 3.366, -13.766], [0.328, 8.414, -13.684], [8.944, 3.565, -13.501], [5.48, 7.968, -13.521], [-3.648, 9.318, -12.459], [1.911, 5.908, -12.397], [9.946, 0.726, -12.03], [5.143, 1.133, -12.033], [7.424, 0.754, -11.957], [-0.061, 4.526, -11.998], [4.185, 5.361, -11.714], [6.652, 5.486, -11.733], [2.859, 8.061, -11.726], [-1.765, 5.994, -11.178], [6.076, 3.217, -11.084], [0.409, 0.026, -10.938], [-3.617, 7.431, -10.969], [3.292, 0.534, -10.728], [-0.87, 2.742, -10.712], [8.312, 2.341, -10.582], [0.391, 6.945, -10.612], [3.833, 2.958, -10.628], [4.85, 8.172, -10.459], [1.812, 4.227, -10.53], [1.287, 9.161, -10.338], [-1.463, 8.407, -10.573], [8.309, 4.618, -10.027], [1.436, 1.971, -10.218], [2.801, 6.356, -10.055], [9.352, 0.239, -9.775], [5.753, 6.317, -9.525], [5.815, 3.312, -8.556], [-3.659, 6.698, -8.479], [5.76, 9.997, -8.457], [-1.781, 3.422, -8.378], [3.8, 0.109, -8.379], [0.016, 6.741, -8.27], [1.905, 3.461, -8.189], [1.818, 9.945, -8.14], [3.832, 6.588, -7.991], [7.701, 4.46, -7.544], [5.854, 7.822, -7.516], [9.638, 1.221, -7.516], [1.866, 1.156, -7.482], [5.717, 1.183, -7.492], [-1.892, 7.883, -7.468], [0.004, 4.555, -7.42], [3.94, 4.331, -7.423], [1.896, 7.772, -7.355], [7.693, 4.442, -5.104], [5.77, 7.773, -5.104], [9.616, 1.11, -5.104], [0.0, 4.442, -5.104], [-1.923, 7.773, -5.104], [1.923, 1.11, -5.104], [3.846, 4.442, -5.104], [1.923, 7.773, -5.104], [5.77, 1.11, -5.104], [-1.923, 5.552, -4.318], [-3.846, 8.883, -4.318], [0.0, 2.221, -4.318], [1.923, 5.552, -4.318], [0.0, 8.883, -4.318], [3.846, 2.221, -4.318], [5.77, 5.552, -4.318], [3.846, 8.883, -4.318], [7.693, 2.221, -4.318], [-1.923, 5.552, -1.963], [-3.846, 8.883, -1.963], [0.0, 2.221, -1.963], [1.923, 5.552, -1.963], [0.0, 8.883, -1.963], [3.846, 2.221, -1.963], [5.77, 5.552, -1.963], [3.846, 8.883, -1.963], [7.693, 2.221, -1.963], [0.0, 6.662, -1.178], [-1.923, 9.993, -1.178], [1.923, 3.331, -1.178], [3.846, 6.662, -1.178], [1.923, 9.993, -1.178], [5.77, 3.331, -1.178], [-3.846, 6.662, -1.178], [0.0, 0.0, -1.178], [-1.923, 3.331, -1.178], [0.0, 6.662, 1.178], [-1.923, 9.993, 1.178], [1.923, 3.331, 1.178], [3.846, 6.662, 1.178], [1.923, 9.993, 1.178], [5.77, 3.331, 1.178], [-3.846, 6.662, 1.178], [5.77, 9.993, 1.178], [-1.923, 3.331, 1.178], [1.923, 7.773, 1.963], [5.77, 1.11, 1.963], [3.846, 4.442, 1.963], [5.77, 7.773, 1.963], [9.616, 1.11, 1.963], [7.693, 4.442, 1.963], [-1.923, 7.773, 1.963], [1.923, 1.11, 1.963], [0.0, 4.442, 1.963], [1.923, 7.773, 4.318], [5.77, 1.11, 4.318], [3.846, 4.442, 4.318], [5.77, 7.773, 4.318], [9.616, 1.11, 4.318], [7.693, 4.442, 4.318], [-1.923, 7.773, 4.318], [1.923, 1.11, 4.318], [0.0, 4.442, 4.318], [3.846, 8.883, 5.104], [7.693, 2.221, 5.104], [5.77, 5.552, 5.104], [-3.846, 8.883, 5.104], [0.0, 2.221, 5.104], [-1.923, 5.552, 5.104], [0.0, 8.883, 5.104], [3.846, 2.221, 5.104], [1.923, 5.552, 5.104], [4.327, 1.596, 7.259], [-3.98, 7.868, 7.313], [6.239, 5.852, 7.32], [3.567, 8.95, 7.39], [-0.455, 9.428, 7.409], [2.204, 5.649, 7.47], [0.101, 2.401, 7.449], [-1.614, 5.802, 7.547], [7.676, 2.45, 7.469], [-1.883, 3.374, 8.391], [2.015, 3.512, 8.453], [7.745, 0.297, 8.435], [10.95, 0.404, 8.476], [2.946, 0.267, 8.537], [4.377, 5.326, 8.647], [5.038, 7.635, 8.725], [-1.998, 7.892, 8.657], [6.078, 3.627, 8.761], [0.223, 6.64, 8.883], [2.534, 7.378, 9.012], [4.004, 2.544, 9.337], [-4.61, 9.001, 9.375], [0.332, 9.035, 9.663], [-3.694, 6.91, 10.028], [9.423, 1.463, 10.074], [0.082, 3.089, 9.971], [-2.07, 5.194, 9.977], [2.3, 4.772, 10.548], [5.69, 1.17, 10.637], [6.513, 5.2, 10.571], [7.896, 3.296, 10.693], [4.151, 6.294, 10.781], [3.596, 0.111, 10.791], [4.394, 8.758, 10.827], [2.18, 2.371, 10.906], [0.19, 0.686, 10.926], [2.246, 9.826, 10.89], [0.07, 5.28, 10.98], [-1.344, 7.834, 11.044], [7.392, 1.639, 12.345], [4.748, 3.41, 12.445], [1.688, 7.466, 12.525], [-4.166, 8.325, 12.692], [-1.183, 2.975, 12.73], [1.634, 1.226, 12.823], [-1.097, 6.302, 12.759], [4.806, 6.477, 12.92], [7.681, 4.999, 13.462], [-1.0, 9.849, 13.557], [4.316, 9.633, 13.61], [1.763, 4.338, 13.689], [6.102, 2.26, 14.82], [3.148, 7.127, 14.976], [0.338, 2.116, 15.088], [-2.514, 7.192, 15.067], [8.889, 2.204, 14.9], [6.152, 7.245, 15.136], [3.19, 2.16, 14.986], [0.277, 7.093, 15.014], [1.694, 9.688, 14.829], [4.659, 4.7, 14.941], [-3.982, 9.731, 15.167], [-1.105, 4.706, 15.065], [4.687, 9.732, 16.869], [7.545, 4.619, 16.774], [-1.22, 9.613, 16.854], [1.725, 4.714, 16.884], [4.692, 2.931, 17.025], [1.662, 8.107, 17.036], [-1.205, 2.97, 17.098], [-3.846, 8.033, 17.249], [7.433, 1.277, 17.209], [4.692, 6.368, 17.203], [1.772, 1.383, 17.638], [-1.16, 6.316, 17.567], [3.156, 3.758, 19.099], [0.246, 8.882, 19.237], [8.937, 3.872, 19.243], [6.069, 8.844, 19.227], [6.07, 3.85, 19.12], [3.172, 8.804, 19.142], [0.199, 3.84, 19.254], [-2.621, 8.835, 19.585], [4.611, 1.32, 19.189], [1.572, 6.412, 19.14], [10.484, 1.373, 19.239], [7.474, 6.288, 19.28]]}, "structure_relaxed_in_r2scan": {"lattice_angstrom": [[11.539, 0.0, 0.0], [-5.77, 9.993, 0.0], [1.195, -0.269, 35.307]], "species": ["La", "La", "La", "La", "Rh", "Rh", "Rh", "Rh", "La", "La", "La", "La", "Si", "Si", "Si", "Si", "Rh", "Si", "Rh", "Si", "Rh", "Si", "Rh", "Rh", "Rh", "Rh", "Rh", "Si", "Rh", "Si", "Si", "Rh", "Si", "Si", "Rh", "Si", "Si", "Rh", "Rh", "Si", "Si", "Si", "Si", "Si", "Si", "Si", "Si", "Si", "Si", "Si", "Si", "Si", "Si", "Si", "Si", "Si", "Si", "Si", "Si", "Si", "Si", "Si", "Si", "Si", "Si", "Si", "Si", "Si", "Si", "Si", "Si", "Si", "Si", "Si", "Si", "Si", "Si", "Si", "Si", "Si", "Si", "Si", "Si", "Si", "Si", "Si", "Si", "Si", "Si", "Si", "Si", "Si", "Si", "Si", "Si", "Si", "Si", "Si", "Si", "Si", "Si", "Si", "Si", "Si", "Si", "Si", "Si", "Si", "Si", "Si", "Si", "Si", "Si", "Si", "Si", "Si", "Si", "Si", "Si", "Si", "Si", "Si", "Si", "Si", "Si", "Si", "Si", "Si", "Si", "Si", "Si", "Si", "Si", "Si", "Si", "Si", "Si", "Si", "Si", "Si", "Si", "Si", "Si", "Rh", "Si", "Rh", "Si", "Si", "Rh", "Rh", "Rh", "Rh", "Si", "Rh", "Rh", "Rh", "Rh", "Si", "Rh", "Si", "Si", "Rh", "Rh", "Si", "Si", "Si", "Si", "Si", "Rh", "La", "La", "La", "La", "Rh", "Rh", "Rh", "La", "La", "La", "La", "Rh", "Rh", "Rh", "Rh", "Rh", "Rh", "Rh", "Rh", "Rh", "Rh", "Rh", "Rh", "La", "La", "La", "La", "Rh", "Rh", "Rh", "Rh", "La", "La", "La", "La", "Rh", "Rh", "Rh", "Rh", "Rh", "Rh", "Rh", "Rh", "Rh", "Rh", "Rh", "Rh"], "cartesian_positions_angstrom": [[3.254, 6.463, -15.006], [6.435, 1.658, -14.845], [-2.662, 6.834, -14.274], [0.387, 1.519, -14.322], [0.59, 5.017, -14.146], [9.166, 0.051, -14.037], [6.188, 4.842, -13.883], [3.843, 0.116, -13.66], [3.398, 3.253, -13.734], [0.593, 8.329, -13.835], [8.922, 3.498, -13.502], [5.522, 7.908, -13.494], [-3.691, 9.314, -12.443], [1.922, 5.864, -12.393], [10.008, 0.755, -12.026], [5.221, 1.061, -11.964], [7.501, 0.734, -11.955], [-0.191, 4.65, -12.013], [4.158, 5.316, -11.643], [6.626, 5.42, -11.694], [2.88, 8.039, -11.732], [-1.78, 6.006, -10.844], [6.023, 3.185, -11.009], [0.417, -0.042, -10.906], [-3.679, 7.365, -11.008], [3.287, 0.601, -10.754], [-0.88, 2.772, -10.706], [8.29, 2.356, -10.544], [0.374, 6.977, -10.677], [3.748, 2.986, -10.609], [4.813, 8.163, -10.418], [1.718, 4.238, -10.531], [1.263, 9.154, -10.348], [-1.506, 8.479, -11.349], [8.229, 4.597, -9.883], [1.382, 1.973, -10.202], [2.724, 6.355, -10.05], [9.375, 0.289, -9.769], [5.72, 6.33, -9.482], [5.834, 3.352, -8.5], [-3.711, 6.715, -8.418], [5.744, 10.016, -8.402], [-1.796, 3.403, -8.353], [3.749, 0.154, -8.419], [-0.046, 6.759, -8.33], [1.871, 3.48, -8.189], [1.814, 9.953, -8.142], [3.791, 6.599, -7.967], [7.696, 4.492, -7.482], [5.831, 7.843, -7.502], [9.593, 1.225, -7.493], [1.849, 1.179, -7.461], [5.687, 1.19, -7.504], [-1.928, 7.935, -7.503], [-0.027, 4.586, -7.424], [3.913, 4.33, -7.426], [1.835, 7.765, -7.369], [7.693, 4.442, -5.104], [5.77, 7.773, -5.104], [9.616, 1.11, -5.104], [0.0, 4.442, -5.104], [-1.923, 7.773, -5.104], [1.923, 1.11, -5.104], [3.846, 4.442, -5.104], [1.923, 7.773, -5.104], [5.77, 1.11, -5.104], [-1.923, 5.552, -4.318], [-3.846, 8.883, -4.318], [0.0, 2.221, -4.318], [1.923, 5.552, -4.318], [0.0, 8.883, -4.318], [3.846, 2.221, -4.318], [5.77, 5.552, -4.318], [3.846, 8.883, -4.318], [7.693, 2.221, -4.318], [-1.923, 5.552, -1.963], [-3.846, 8.883, -1.963], [0.0, 2.221, -1.963], [1.923, 5.552, -1.963], [0.0, 8.883, -1.963], [3.846, 2.221, -1.963], [5.77, 5.552, -1.963], [3.846, 8.883, -1.963], [7.693, 2.221, -1.963], [0.0, 6.662, -1.178], [-1.923, 9.993, -1.178], [1.923, 3.331, -1.178], [3.846, 6.662, -1.178], [1.923, 9.993, -1.178], [5.77, 3.331, -1.178], [-3.846, 6.662, -1.178], [0.0, 0.0, -1.178], [-1.923, 3.331, -1.178], [0.0, 6.662, 1.178], [-1.923, 9.993, 1.178], [1.923, 3.331, 1.178], [3.846, 6.662, 1.178], [1.923, 9.993, 1.178], [5.77, 3.331, 1.178], [-3.846, 6.662, 1.178], [5.77, 9.993, 1.178], [-1.923, 3.331, 1.178], [1.923, 7.773, 1.963], [5.77, 1.11, 1.963], [3.846, 4.442, 1.963], [5.77, 7.773, 1.963], [9.616, 1.11, 1.963], [7.693, 4.442, 1.963], [-1.923, 7.773, 1.963], [1.923, 1.11, 1.963], [0.0, 4.442, 1.963], [1.923, 7.773, 4.318], [5.77, 1.11, 4.318], [3.846, 4.442, 4.318], [5.77, 7.773, 4.318], [9.616, 1.11, 4.318], [7.693, 4.442, 4.318], [-1.923, 7.773, 4.318], [1.923, 1.11, 4.318], [0.0, 4.442, 4.318], [3.846, 8.883, 5.104], [7.693, 2.221, 5.104], [5.77, 5.552, 5.104], [-3.846, 8.883, 5.104], [0.0, 2.221, 5.104], [-1.923, 5.552, 5.104], [0.0, 8.883, 5.104], [3.846, 2.221, 5.104], [1.923, 5.552, 5.104], [4.389, 1.636, 7.256], [-3.978, 7.885, 7.302], [6.281, 5.862, 7.332], [3.48, 8.883, 7.403], [-0.467, 9.447, 7.42], [2.214, 5.56, 7.479], [0.044, 2.336, 7.445], [-1.629, 5.861, 7.48], [7.664, 2.479, 7.454], [-1.885, 3.288, 8.478], [1.914, 3.458, 8.484], [7.83, 0.379, 8.501], [10.855, 0.348, 8.538], [2.932, 0.337, 8.538], [4.469, 5.297, 8.659], [5.039, 7.639, 8.73], [-1.97, 7.934, 8.611], [6.054, 3.508, 8.871], [0.196, 6.688, 8.774], [2.504, 7.266, 9.033], [3.931, 2.525, 9.348], [-4.605, 9.034, 9.377], [0.358, 9.091, 9.675], [-3.652, 6.972, 10.039], [9.435, 1.444, 10.165], [0.06, 3.13, 10.043], [-1.937, 5.323, 9.821], [2.319, 4.752, 10.589], [5.666, 1.195, 10.644], [6.603, 5.241, 10.604], [7.868, 3.266, 10.689], [4.166, 6.279, 10.798], [3.588, 0.09, 10.827], [4.397, 8.76, 10.81], [2.15, 2.363, 10.945], [0.213, 0.712, 10.946], [2.215, 9.85, 10.953], [0.106, 5.302, 10.991], [-1.315, 7.819, 11.036], [7.39, 1.668, 12.413], [4.766, 3.434, 12.409], [1.763, 7.448, 12.546], [-4.177, 8.294, 12.723], [-1.18, 3.017, 12.75], [1.651, 1.217, 12.887], [-1.035, 6.316, 12.777], [4.921, 6.486, 12.93], [7.629, 4.968, 13.51], [-1.004, 9.829, 13.581], [4.332, 9.668, 13.584], [1.797, 4.353, 13.657], [6.091, 2.291, 14.817], [3.174, 7.166, 14.994], [0.335, 2.138, 15.113], [-2.504, 7.189, 15.062], [8.9, 2.218, 14.877], [6.196, 7.253, 15.244], [3.209, 2.189, 14.989], [0.306, 7.113, 15.006], [1.704, 9.686, 14.772], [4.655, 4.66, 14.978], [-3.977, 9.722, 15.215], [-1.091, 4.735, 15.058], [4.68, 9.73, 16.8], [7.587, 4.719, 16.792], [-1.126, 9.671, 16.9], [1.666, 4.644, 16.798], [4.718, 2.881, 17.056], [1.642, 8.216, 17.009], [-1.274, 3.007, 17.097], [-3.721, 8.072, 17.308], [7.475, 1.375, 17.2], [4.618, 6.333, 17.22], [1.8, 1.304, 17.627], [-1.133, 6.386, 17.614], [3.161, 3.754, 19.067], [0.247, 8.858, 19.26], [8.959, 3.882, 19.276], [6.083, 8.815, 19.23], [6.052, 3.845, 19.14], [3.223, 8.818, 19.067], [0.239, 3.816, 19.194], [-2.641, 8.8, 19.707], [4.596, 1.316, 19.312], [1.648, 6.373, 19.014], [10.478, 1.388, 19.174], [7.511, 6.312, 19.316]]}}, {"contact_face": "(111)", "contact_strains_percent": [-5.9, -5.9], "area_angstrom2": 89.7, "formula": "La27Rh59Si108", "electron_barrier_eV": 0.63, "hole_barrier_eV": 0.49, "interface_energy_J_per_m2": -1.59, "depth_of_the_deepest_atom_whose_bonding_differs_from_the_bulks_angstrom": 3.8, "k_mesh": [4, 4, 1], "largest_force_eV_per_angstrom": 0.078, "relaxation_settled": true, "thickest_mixed_layer_angstrom": 4.3, "contact_atoms": 86, "contact_atoms_over_3.6_angstrom_from_the_semiconductors": 37, "structure_from_the_learned_potential": {"lattice_angstrom": [[-1.923, 9.993, 0.0], [-7.693, -6.662, 0.0], [0.705, -1.486, 40.587]], "species": ["La", "La", "La", "La", "Rh", "Rh", "Rh", "Rh", "La", "La", "La", "La", "Si", "Rh", "Si", "Si", "Si", "Si", "Rh", "Si", "Rh", "Rh", "Rh", "Si", "Si", "Rh", "Si", "Si", "Rh", "Rh", "Rh", "Si", "La", "La", "Rh", "Si", "Si", "Si", "Si", "Si", "Si", "Si", "Si", "Si", "Si", "Si", "Si", "Si", "Si", "Si", "Si", "Si", "Si", "Si", "Si", "Si", "Si", "Si", "Si", "Si", "Si", "Si", "Si", "Si", "Si", "Si", "Si", "Si", "Si", "Si", "Si", "Si", "Si", "Si", "Si", "Si", "Si", "Si", "Si", "Si", "Si", "Si", "Si", "Si", "Si", "Si", "Si", "Si", "Si", "Si", "Si", "Si", "Si", "Si", "Si", "Si", "Si", "Si", "Si", "Si", "Si", "Si", "Si", "Si", "Si", "Si", "Si", "Si", "Si", "Si", "Si", "Si", "Si", "Si", "Si", "Si", "Si", "Si", "Si", "Rh", "Si", "Rh", "Si", "Si", "La", "Rh", "Rh", "Si", "Si", "Rh", "Si", "Rh", "Rh", "Si", "Si", "Si", "La", "Rh", "Rh", "Rh", "Rh", "Si", "Rh", "Si", "Rh", "Si", "Si", "La", "La", "La", "Rh", "Rh", "Rh", "Rh", "La", "La", "La", "La", "Rh", "Rh", "Rh", "Rh", "Rh", "Rh", "Rh", "Rh", "Rh", "Rh", "Rh", "Rh", "La", "La", "La", "La", "Rh", "Rh", "Rh", "Rh", "La", "La", "La", "La", "Rh", "Rh", "Rh", "Rh", "Rh", "Rh", "Rh", "Rh", "Rh", "Rh", "Rh", "Rh"], "cartesian_positions_angstrom": [[-4.014, 1.375, -15.869], [-7.777, -2.237, -16.018], [-4.593, 6.419, -15.995], [-8.555, 3.15, -15.608], [-4.79, -1.416, -15.164], [-5.845, 3.546, -14.97], [-2.083, 6.973, -14.844], [-0.649, 2.113, -14.51], [-6.908, 0.397, -14.378], [-2.061, -0.701, -14.13], [-5.331, -4.029, -14.184], [-2.85, 3.866, -14.105], [-3.556, 6.477, -12.964], [-3.663, 1.083, -12.861], [-5.535, 2.562, -12.824], [-7.68, -2.718, -12.719], [-1.668, 8.215, -12.67], [-4.763, -1.241, -12.745], [-7.226, -6.156, -12.372], [-1.466, 1.857, -12.21], [-8.872, -0.642, -12.198], [-5.099, 4.772, -12.131], [-6.073, 0.354, -11.656], [-7.315, 5.019, -11.286], [-3.024, 5.078, -10.946], [-5.917, -2.637, -10.975], [-5.528, 7.051, -11.392], [-1.121, -0.145, -10.637], [-1.212, 3.683, -10.666], [-3.438, -0.672, -10.71], [-3.288, 7.426, -10.758], [-7.521, -0.988, -10.277], [-7.692, 2.14, -10.107], [-3.908, 2.243, -10.12], [-7.13, -5.038, -9.755], [-5.8, -3.212, -8.538], [-3.775, 6.674, -8.464], [-3.795, -0.19, -8.369], [-1.758, 3.36, -8.325], [-1.939, 7.733, -7.467], [-7.666, -0.079, -8.082], [-0.121, 0.004, -8.131], [-5.757, 3.374, -8.119], [-7.73, 4.508, -7.552], [-3.753, 4.471, -7.505], [-5.688, 1.066, -7.469], [-3.809, -2.347, -7.492], [-2.023, 1.128, -7.434], [-7.612, -2.27, -7.368], [-7.693, -2.221, -5.104], [-1.923, 7.773, -5.104], [-5.77, 1.11, -5.104], [-7.693, 4.442, -5.104], [-1.923, 1.11, -5.104], [-3.846, 4.442, -5.104], [-3.846, -2.221, -5.104], [-5.77, -1.11, -4.318], [-7.693, 2.221, -4.318], [-3.846, 2.221, -4.318], [-5.77, 5.552, -4.318], [-7.693, -4.442, -4.318], [-1.923, 5.552, -4.318], [-1.923, -1.11, -4.318], [-5.77, -1.11, -1.963], [-7.693, 2.221, -1.963], [-3.846, 2.221, -1.963], [-5.77, 5.552, -1.963], [-7.693, -4.442, -1.963], [-1.923, 5.552, -1.963], [-1.923, -1.11, -1.963], [-3.846, 0.0, -1.178], [-5.77, 3.331, -1.178], [-1.923, 3.331, -1.178], [-3.846, 6.662, -1.178], [-5.77, -3.331, -1.178], [-7.693, 0.0, -1.178], [-1.923, 9.993, -1.178], [-3.846, 0.0, 1.178], [-5.77, 3.331, 1.178], [-1.923, 3.331, 1.178], [-3.846, 6.662, 1.178], [-5.77, -3.331, 1.178], [-7.693, 0.0, 1.178], [-1.923, 9.993, 1.178], [-1.923, 1.11, 1.963], [-3.846, 4.442, 1.963], [-7.693, -2.221, 1.963], [-1.923, 7.773, 1.963], [-3.846, -2.221, 1.963], [-5.77, 1.11, 1.963], [-7.693, 4.442, 1.963], [-1.923, 1.11, 4.318], [-3.846, 4.442, 4.318], [-7.693, -2.221, 4.318], [-1.923, 7.773, 4.318], [-3.846, -2.221, 4.318], [-5.77, 1.11, 4.318], [-7.693, 4.442, 4.318], [-7.693, -4.442, 5.104], [-1.923, 5.552, 5.104], [-5.77, -1.11, 5.104], [-7.693, 2.221, 5.104], [-1.923, -1.11, 5.104], [-3.846, 2.221, 5.104], [-5.77, 5.552, 5.104], [-7.606, -4.397, 7.39], [-2.062, -1.159, 7.442], [-7.82, 2.227, 7.472], [-4.019, 2.129, 7.47], [-1.927, 5.578, 7.428], [-5.774, -1.09, 7.537], [-5.677, 5.571, 7.478], [-5.674, -3.344, 8.317], [-0.239, 0.085, 8.106], [-7.743, -0.028, 8.31], [-5.884, 3.355, 8.22], [-3.763, 6.66, 8.417], [-1.668, 3.441, 8.378], [-3.863, -0.053, 8.561], [-3.267, 2.398, 9.738], [-7.632, -3.092, 10.182], [-5.358, -3.763, 10.642], [-1.454, 0.882, 10.213], [-8.436, -0.722, 10.57], [-8.436, 2.357, 10.557], [-5.946, 3.432, 10.55], [-3.18, 6.572, 10.749], [-3.476, -2.447, 10.84], [-3.973, 4.456, 10.814], [-3.478, -0.1, 10.973], [-5.294, 1.389, 11.386], [-1.891, 4.085, 11.775], [-7.677, -4.85, 11.745], [-2.952, 2.025, 12.23], [-7.047, 4.598, 12.386], [-3.122, 8.247, 12.41], [-6.369, -1.925, 12.763], [-8.885, 0.07, 12.762], [-5.285, 6.426, 12.992], [-1.722, 0.368, 13.364], [-4.648, 3.672, 13.026], [-3.467, -1.231, 13.532], [-8.667, 2.912, 13.486], [-3.114, 5.447, 13.395], [-4.661, 0.778, 13.546], [-7.029, 1.157, 13.838], [-7.373, -4.863, 14.012], [-2.372, 2.808, 15.119], [-6.649, 4.273, 15.412], [-3.018, 7.804, 15.415], [-3.102, -0.17, 15.843], [-7.029, -3.529, 15.897], [-4.037, 5.125, 15.578], [-7.925, 1.7, 16.021], [-8.377, -1.069, 16.225], [-4.374, -2.557, 16.34], [-5.176, 1.516, 16.539], [-7.973, -6.079, 16.77], [-6.999, 0.493, 18.548], [-3.108, 3.78, 17.684], [-5.961, -4.481, 18.32], [-2.187, -1.2, 18.27], [-7.405, 2.999, 18.36], [-3.557, 6.314, 17.946], [-6.509, -1.969, 18.144], [-2.695, 1.33, 18.298], [-9.374, 1.338, 18.389], [-5.425, 4.635, 18.339], [-8.438, -3.652, 18.394], [-4.558, -0.396, 18.618], [-7.895, -6.208, 20.082], [-4.038, -2.895, 19.879], [-9.014, -1.226, 19.76], [-5.0, 2.188, 20.008], [-6.058, -0.621, 20.788], [-2.19, 2.672, 20.651], [-6.958, 4.375, 20.681], [-3.155, 7.633, 20.655], [-7.956, 1.483, 21.487], [-4.066, 4.941, 21.292], [-6.946, -3.318, 21.245], [-3.112, -0.141, 21.408], [-5.11, -1.834, 22.976], [-1.212, 1.483, 22.835], [-5.928, 3.221, 22.91], [-2.094, 6.665, 23.013], [-5.548, 0.721, 23.12], [-1.646, 4.087, 22.898], [-6.433, 5.698, 23.113], [-2.621, 9.119, 23.788], [-7.457, -0.954, 23.518], [-3.549, 2.412, 23.364], [-8.389, 3.998, 22.996], [-4.528, 7.478, 23.034]]}, "structure_relaxed_in_r2scan": {"lattice_angstrom": [[-1.923, 9.993, 0.0], [-7.693, -6.662, 0.0], [0.748, -1.458, 40.605]], "species": ["La", "La", "La", "La", "Rh", "Rh", "Rh", "Rh", "La", "La", "La", "La", "Si", "Rh", "Si", "Si", "Si", "Si", "Rh", "Si", "Rh", "Rh", "Rh", "Si", "Si", "Rh", "Si", "Si", "Rh", "Rh", "Rh", "Si", "La", "La", "Rh", "Si", "Si", "Si", "Si", "Si", "Si", "Si", "Si", "Si", "Si", "Si", "Si", "Si", "Si", "Si", "Si", "Si", "Si", "Si", "Si", "Si", "Si", "Si", "Si", "Si", "Si", "Si", "Si", "Si", "Si", "Si", "Si", "Si", "Si", "Si", "Si", "Si", "Si", "Si", "Si", "Si", "Si", "Si", "Si", "Si", "Si", "Si", "Si", "Si", "Si", "Si", "Si", "Si", "Si", "Si", "Si", "Si", "Si", "Si", "Si", "Si", "Si", "Si", "Si", "Si", "Si", "Si", "Si", "Si", "Si", "Si", "Si", "Si", "Si", "Si", "Si", "Si", "Si", "Si", "Si", "Si", "Si", "Si", "Si", "Rh", "Si", "Rh", "Si", "Si", "La", "Rh", "Rh", "Si", "Si", "Rh", "Si", "Rh", "Rh", "Si", "Si", "Si", "La", "Rh", "Rh", "Rh", "Rh", "Si", "Rh", "Si", "Rh", "Si", "Si", "La", "La", "La", "Rh", "Rh", "Rh", "Rh", "La", "La", "La", "La", "Rh", "Rh", "Rh", "Rh", "Rh", "Rh", "Rh", "Rh", "Rh", "Rh", "Rh", "Rh", "La", "La", "La", "La", "Rh", "Rh", "Rh", "Rh", "La", "La", "La", "La", "Rh", "Rh", "Rh", "Rh", "Rh", "Rh", "Rh", "Rh", "Rh", "Rh", "Rh", "Rh"], "cartesian_positions_angstrom": [[-3.96, 1.434, -15.982], [-7.668, -2.067, -15.991], [-4.667, 6.398, -16.114], [-8.649, 3.07, -15.605], [-4.855, -1.432, -15.187], [-5.87, 3.529, -15.261], [-2.124, 6.972, -14.957], [-0.576, 2.158, -14.611], [-6.852, 0.601, -14.38], [-2.19, -0.672, -14.181], [-5.309, -4.19, -14.21], [-2.836, 3.919, -14.195], [-3.551, 6.494, -13.019], [-3.84, 1.127, -12.888], [-5.51, 2.874, -12.956], [-7.696, -2.854, -12.785], [-1.767, 8.216, -12.717], [-4.864, -1.256, -12.79], [-7.35, -6.154, -12.38], [-1.623, 1.808, -12.339], [-8.838, -0.658, -12.284], [-5.043, 4.93, -11.832], [-6.152, 0.316, -11.619], [-7.426, 5.05, -11.304], [-2.88, 5.059, -10.986], [-6.025, -2.606, -10.997], [-5.671, 7.105, -11.217], [-1.205, -0.23, -10.71], [-1.21, 3.602, -10.707], [-3.534, -0.636, -10.777], [-3.417, 7.305, -10.765], [-7.634, -0.988, -10.27], [-7.737, 2.167, -10.132], [-3.976, 2.248, -10.205], [-7.219, -5.074, -9.723], [-5.85, -3.222, -8.544], [-3.827, 6.655, -8.432], [-3.82, -0.193, -8.397], [-1.796, 3.354, -8.344], [-1.993, 7.709, -7.45], [-7.716, -0.078, -8.068], [-0.113, -0.016, -8.071], [-5.79, 3.366, -8.163], [-7.742, 4.498, -7.538], [-3.787, 4.454, -7.502], [-5.706, 1.062, -7.476], [-3.862, -2.348, -7.496], [-2.043, 1.105, -7.445], [-7.654, -2.28, -7.375], [-7.693, -2.221, -5.104], [-1.923, 7.773, -5.104], [-5.77, 1.11, -5.104], [-7.693, 4.442, -5.104], [-1.923, 1.11, -5.104], [-3.846, 4.442, -5.104], [-3.846, -2.221, -5.104], [-5.77, -1.11, -4.318], [-7.693, 2.221, -4.318], [-3.846, 2.221, -4.318], [-5.77, 5.552, -4.318], [-7.693, -4.442, -4.318], [-1.923, 5.552, -4.318], [-1.923, -1.11, -4.318], [-5.77, -1.11, -1.963], [-7.693, 2.221, -1.963], [-3.846, 2.221, -1.963], [-5.77, 5.552, -1.963], [-7.693, -4.442, -1.963], [-1.923, 5.552, -1.963], [-1.923, -1.11, -1.963], [-3.846, 0.0, -1.178], [-5.77, 3.331, -1.178], [-1.923, 3.331, -1.178], [-3.846, 6.662, -1.178], [-5.77, -3.331, -1.178], [-7.693, 0.0, -1.178], [-1.923, 9.993, -1.178], [-3.846, 0.0, 1.178], [-5.77, 3.331, 1.178], [-1.923, 3.331, 1.178], [-3.846, 6.662, 1.178], [-5.77, -3.331, 1.178], [-7.693, 0.0, 1.178], [-1.923, 9.993, 1.178], [-1.923, 1.11, 1.963], [-3.846, 4.442, 1.963], [-7.693, -2.221, 1.963], [-1.923, 7.773, 1.963], [-3.846, -2.221, 1.963], [-5.77, 1.11, 1.963], [-7.693, 4.442, 1.963], [-1.923, 1.11, 4.318], [-3.846, 4.442, 4.318], [-7.693, -2.221, 4.318], [-1.923, 7.773, 4.318], [-3.846, -2.221, 4.318], [-5.77, 1.11, 4.318], [-7.693, 4.442, 4.318], [-7.693, -4.442, 5.104], [-1.923, 5.552, 5.104], [-5.77, -1.11, 5.104], [-7.693, 2.221, 5.104], [-1.923, -1.11, 5.104], [-3.846, 2.221, 5.104], [-5.77, 5.552, 5.104], [-7.585, -4.35, 7.392], [-2.046, -1.145, 7.44], [-7.816, 2.25, 7.49], [-4.032, 2.112, 7.445], [-1.921, 5.583, 7.429], [-5.778, -1.065, 7.536], [-5.671, 5.594, 7.47], [-5.649, -3.313, 8.325], [-0.226, 0.126, 8.093], [-7.752, -0.016, 8.327], [-5.852, 3.36, 8.224], [-3.754, 6.667, 8.397], [-1.658, 3.453, 8.4], [-3.852, -0.061, 8.538], [-3.322, 2.383, 9.683], [-7.693, -3.096, 10.198], [-5.415, -3.677, 10.667], [-1.482, 0.94, 10.214], [-8.447, -0.75, 10.585], [-8.547, 2.336, 10.617], [-5.997, 3.37, 10.557], [-3.248, 6.58, 10.728], [-3.509, -2.422, 10.845], [-4.037, 4.463, 10.765], [-3.486, -0.093, 10.928], [-5.426, 1.274, 11.312], [-1.976, 4.058, 11.764], [-7.623, -4.897, 11.726], [-3.111, 2.041, 12.221], [-7.075, 4.61, 12.37], [-3.245, 8.174, 12.459], [-6.439, -1.936, 12.791], [-8.943, 0.061, 12.759], [-5.311, 6.438, 12.976], [-1.767, 0.391, 13.277], [-4.719, 3.716, 13.042], [-3.506, -1.222, 13.547], [-8.693, 2.907, 13.545], [-3.15, 5.444, 13.435], [-4.727, 0.767, 13.516], [-7.091, 1.14, 13.869], [-7.441, -4.87, 13.999], [-2.398, 2.772, 15.133], [-6.725, 4.328, 15.432], [-3.03, 7.808, 15.455], [-3.138, -0.139, 15.828], [-7.102, -3.508, 15.886], [-4.078, 5.09, 15.639], [-7.957, 1.733, 16.073], [-8.405, -1.081, 16.202], [-4.355, -2.526, 16.368], [-5.15, 1.634, 16.494], [-7.972, -6.115, 16.785], [-6.958, 0.47, 18.281], [-3.054, 3.803, 17.748], [-5.911, -4.519, 18.163], [-2.154, -1.186, 18.244], [-7.426, 2.973, 18.458], [-3.587, 6.312, 17.999], [-6.501, -2.025, 18.238], [-2.684, 1.334, 18.291], [-9.353, 1.296, 18.438], [-5.409, 4.587, 18.378], [-8.389, -3.706, 18.398], [-4.544, -0.4, 18.563], [-7.914, -6.206, 20.086], [-4.079, -2.893, 19.897], [-8.944, -1.2, 19.776], [-5.043, 2.144, 19.985], [-6.128, -0.661, 20.712], [-2.239, 2.735, 20.626], [-7.01, 4.406, 20.674], [-3.199, 7.631, 20.623], [-7.984, 1.513, 21.472], [-4.048, 4.925, 21.207], [-6.98, -3.365, 21.256], [-3.129, -0.138, 21.3], [-5.064, -1.794, 22.933], [-1.152, 1.472, 22.776], [-5.956, 3.228, 22.841], [-2.095, 6.625, 22.975], [-5.518, 0.748, 22.962], [-1.58, 4.073, 23.007], [-6.399, 5.733, 23.006], [-2.6, 9.102, 23.754], [-7.403, -0.891, 23.455], [-3.538, 2.425, 23.13], [-8.346, 4.053, 23.211], [-4.519, 7.504, 23.076]]}}, {"contact_face": "(111)", "contact_strains_percent": [-5.9, -5.9], "area_angstrom2": 89.7, "formula": "La26Rh57Si111", "electron_barrier_eV": 0.6, "hole_barrier_eV": 0.52, "interface_energy_J_per_m2": -1.51, "depth_of_the_deepest_atom_whose_bonding_differs_from_the_bulks_angstrom": 4.0, "k_mesh": [4, 4, 1], "largest_force_eV_per_angstrom": 0.163, "relaxation_settled": true, "thickest_mixed_layer_angstrom": 4.3, "contact_atoms": 83, "contact_atoms_over_3.6_angstrom_from_the_semiconductors": 37, "structure_from_the_learned_potential": {"lattice_angstrom": [[-1.923, 9.993, 0.0], [-7.693, -6.662, 0.0], [3.0, 3.824, 40.424]], "species": ["La", "La", "La", "La", "Rh", "Rh", "Rh", "Rh", "La", "La", "La", "La", "Si", "Si", "Si", "Si", "Si", "Si", "Rh", "Rh", "Rh", "Rh", "Rh", "Rh", "Si", "Si", "Si", "Rh", "Rh", "La", "Si", "Si", "Si", "Si", "Si", "Rh", "Si", "Si", "Si", "Si", "Si", "Si", "Si", "Si", "Si", "Si", "Si", "Si", "Si", "Si", "Si", "Si", "Si", "Si", "Si", "Si", "Si", "Si", "Si", "Si", "Si", "Si", "Si", "Si", "Si", "Si", "Si", "Si", "Si", "Si", "Si", "Si", "Si", "Si", "Si", "Si", "Si", "Si", "Si", "Si", "Si", "Si", "Si", "Si", "Si", "Si", "Si", "Si", "Si", "Si", "Si", "Si", "Si", "Si", "Si", "Si", "Si", "Si", "Si", "Si", "Si", "Si", "Si", "Si", "Si", "Si", "Si", "Si", "Si", "Si", "Si", "Si", "Si", "Si", "Si", "Si", "Si", "Si", "Si", "Si", "Rh", "Rh", "Si", "Rh", "Si", "Rh", "Si", "Rh", "La", "Si", "Si", "Rh", "Si", "Si", "Rh", "Rh", "Rh", "Si", "Rh", "Si", "La", "La", "Rh", "Si", "Si", "Si", "Si", "La", "La", "Rh", "Rh", "Rh", "Rh", "Rh", "La", "La", "La", "La", "Rh", "Rh", "Rh", "Rh", "Rh", "Rh", "Rh", "Rh", "Rh", "Rh", "Rh", "Rh", "La", "La", "La", "La", "Rh", "Rh", "Rh", "Rh", "La", "La", "La", "La", "Rh", "Rh", "Rh", "Rh", "Rh", "Rh", "Rh", "Rh", "Rh", "Rh", "Rh", "Rh"], "cartesian_positions_angstrom": [[-5.038, 3.855, -15.91], [-3.976, -1.194, -15.924], [-7.888, -4.627, -15.75], [-8.858, 0.21, -15.614], [-3.015, 1.449, -15.025], [-6.857, -1.841, -14.966], [-7.93, 3.179, -14.918], [-4.036, 6.524, -14.866], [-5.897, 1.142, -14.739], [-4.896, -3.877, -14.494], [-1.206, -0.805, -14.369], [-2.264, 4.048, -14.23], [-6.772, -5.645, -12.906], [-7.353, -3.174, -12.892], [-5.549, -1.241, -12.9], [-8.103, 1.769, -12.841], [-4.414, 5.445, -12.756], [-3.596, 0.667, -12.792], [-7.857, -0.747, -12.473], [-1.36, 1.634, -12.428], [-6.459, 3.796, -12.419], [-2.59, 7.363, -12.163], [-3.426, -2.09, -12.085], [-5.806, 0.995, -11.713], [-2.075, 5.185, -11.328], [-1.818, -0.547, -11.297], [-6.274, 5.734, -11.097], [-9.067, 2.942, -10.919], [-6.031, -2.65, -10.888], [-3.86, 3.064, -10.61], [-0.636, 3.096, -10.607], [-8.083, 0.641, -10.534], [-4.629, -0.652, -10.515], [-4.044, 6.452, -10.422], [-6.783, 2.783, -10.335], [-1.632, 1.155, -9.664], [-5.761, -3.203, -8.492], [-9.459, 3.315, -8.466], [-3.811, 0.002, -8.352], [-7.754, 0.041, -8.25], [-1.804, 3.273, -8.215], [-5.873, 3.331, -8.179], [-3.844, 6.702, -8.137], [-3.822, 4.413, -7.518], [-7.636, -2.183, -7.473], [-7.727, 4.582, -7.482], [-5.764, 1.097, -7.469], [-3.872, -2.196, -7.453], [-1.918, 7.851, -7.436], [-1.853, 1.059, -7.378], [-7.693, -2.221, -5.104], [-1.923, 7.773, -5.104], [-5.77, 1.11, -5.104], [-7.693, 4.442, -5.104], [-1.923, 1.11, -5.104], [-3.846, 4.442, -5.104], [-3.846, -2.221, -5.104], [-5.77, -1.11, -4.318], [-7.693, 2.221, -4.318], [-3.846, 2.221, -4.318], [-5.77, 5.552, -4.318], [-7.693, -4.442, -4.318], [-1.923, 5.552, -4.318], [-1.923, -1.11, -4.318], [-5.77, -1.11, -1.963], [-7.693, 2.221, -1.963], [-3.846, 2.221, -1.963], [-5.77, 5.552, -1.963], [-7.693, -4.442, -1.963], [-1.923, 5.552, -1.963], [-1.923, -1.11, -1.963], [-3.846, 0.0, -1.178], [-5.77, 3.331, -1.178], [-1.923, 3.331, -1.178], [-3.846, 6.662, -1.178], [-5.77, -3.331, -1.178], [-7.693, 0.0, -1.178], [-1.923, 9.993, -1.178], [-3.846, 0.0, 1.178], [-5.77, 3.331, 1.178], [-1.923, 3.331, 1.178], [-3.846, 6.662, 1.178], [-5.77, -3.331, 1.178], [-7.693, 0.0, 1.178], [-1.923, 9.993, 1.178], [-1.923, 1.11, 1.963], [-3.846, 4.442, 1.963], [-7.693, -2.221, 1.963], [-1.923, 7.773, 1.963], [-3.846, -2.221, 1.963], [-5.77, 1.11, 1.963], [-7.693, 4.442, 1.963], [-1.923, 1.11, 4.318], [-3.846, 4.442, 4.318], [-7.693, -2.221, 4.318], [-1.923, 7.773, 4.318], [-3.846, -2.221, 4.318], [-5.77, 1.11, 4.318], [-7.693, 4.442, 4.318], [-7.693, -4.442, 5.104], [-1.923, 5.552, 5.104], [-5.77, -1.11, 5.104], [-7.693, 2.221, 5.104], [-1.923, -1.11, 5.104], [-3.846, 2.221, 5.104], [-5.77, 5.552, 5.104], [-5.622, -1.017, 7.431], [-3.823, 2.241, 7.431], [-7.676, 2.245, 7.441], [-7.653, -4.445, 7.466], [-5.788, 5.637, 7.435], [-1.882, 5.58, 7.5], [-1.816, -1.058, 7.561], [-5.76, 3.382, 8.096], [-7.63, 0.026, 8.216], [-1.903, 3.28, 8.246], [-5.794, -3.271, 8.285], [-3.781, 0.107, 8.388], [-3.887, 6.626, 8.388], [-9.407, 3.433, 8.462], [-6.275, -1.326, 9.781], [-2.621, 5.089, 9.865], [-6.459, 4.014, 10.221], [-4.716, -3.485, 10.394], [-2.192, 2.762, 10.59], [-6.77, -5.689, 10.642], [-8.373, -0.535, 10.626], [-4.036, 0.686, 10.686], [-1.605, -1.12, 10.696], [-4.505, 5.749, 11.051], [-6.967, -3.243, 11.175], [-4.466, 3.407, 11.36], [-4.689, -1.36, 11.598], [-5.972, 1.561, 11.816], [-8.261, 1.387, 11.956], [-6.911, -1.15, 12.525], [-0.711, 2.096, 12.596], [-2.975, 1.77, 12.662], [-4.918, 7.388, 12.74], [-9.299, 3.33, 12.821], [-6.84, 5.043, 13.142], [-2.331, 4.93, 13.154], [-4.599, 0.325, 13.436], [-2.568, 7.867, 13.56], [-4.833, 2.872, 13.691], [-7.303, -3.007, 13.972], [-4.982, -1.926, 14.114], [-7.122, 1.179, 14.818], [-2.201, -0.129, 15.134], [-5.848, 3.918, 15.6], [-1.002, 2.603, 15.612], [-5.768, -3.376, 15.763], [-2.113, 7.478, 15.871], [-4.858, -0.666, 16.08], [-4.733, 6.575, 16.228], [-8.755, 3.834, 16.193], [-3.837, 2.298, 16.553], [-7.976, -1.48, 16.587], [-6.368, 2.78, 18.077], [-2.548, 6.134, 18.334], [-5.279, -2.189, 18.194], [-1.509, 1.182, 17.977], [-4.466, 4.426, 18.552], [-8.299, 1.16, 18.165], [-3.446, -0.425, 18.335], [-7.269, -3.818, 18.177], [-6.777, 5.283, 17.966], [-3.009, 8.67, 18.142], [-5.907, 0.302, 18.367], [-1.997, 3.632, 18.495], [-4.94, 7.008, 19.83], [-8.698, 3.685, 19.693], [-4.002, 1.919, 20.016], [-7.719, -1.326, 19.968], [-6.843, 1.497, 20.67], [-2.961, 4.772, 20.703], [-5.841, -3.591, 20.55], [-1.969, -0.214, 20.616], [-5.893, 4.216, 21.361], [-2.001, 7.593, 21.155], [-4.871, -0.831, 21.328], [-1.039, 2.505, 21.168], [-7.286, 0.059, 22.944], [-3.423, 3.361, 22.972], [-6.299, -4.965, 22.874], [-2.491, -1.636, 22.92], [-5.36, 1.702, 23.099], [-1.508, 5.086, 22.968], [-4.422, -3.311, 23.266], [-0.539, 0.072, 22.931], [-7.768, 2.548, 23.199], [-3.973, 5.867, 22.945], [-6.787, -2.446, 22.851], [-2.952, 0.869, 23.062]]}, "structure_relaxed_in_r2scan": {"lattice_angstrom": [[-1.923, 9.993, 0.0], [-7.693, -6.662, 0.0], [3.018, 4.081, 40.581]], "species": ["La", "La", "La", "La", "Rh", "Rh", "Rh", "Rh", "La", "La", "La", "La", "Si", "Si", "Si", "Si", "Si", "Si", "Rh", "Rh", "Rh", "Rh", "Rh", "Rh", "Si", "Si", "Si", "Rh", "Rh", "La", "Si", "Si", "Si", "Si", "Si", "Rh", "Si", "Si", "Si", "Si", "Si", "Si", "Si", "Si", "Si", "Si", "Si", "Si", "Si", "Si", "Si", "Si", "Si", "Si", "Si", "Si", "Si", "Si", "Si", "Si", "Si", "Si", "Si", "Si", "Si", "Si", "Si", "Si", "Si", "Si", "Si", "Si", "Si", "Si", "Si", "Si", "Si", "Si", "Si", "Si", "Si", "Si", "Si", "Si", "Si", "Si", "Si", "Si", "Si", "Si", "Si", "Si", "Si", "Si", "Si", "Si", "Si", "Si", "Si", "Si", "Si", "Si", "Si", "Si", "Si", "Si", "Si", "Si", "Si", "Si", "Si", "Si", "Si", "Si", "Si", "Si", "Si", "Si", "Si", "Si", "Rh", "Rh", "Si", "Rh", "Si", "Rh", "Si", "Rh", "La", "Si", "Si", "Rh", "Si", "Si", "Rh", "Rh", "Rh", "Si", "Rh", "Si", "La", "La", "Rh", "Si", "Si", "Si", "Si", "La", "La", "Rh", "Rh", "Rh", "Rh", "Rh", "La", "La", "La", "La", "Rh", "Rh", "Rh", "Rh", "Rh", "Rh", "Rh", "Rh", "Rh", "Rh", "Rh", "Rh", "La", "La", "La", "La", "Rh", "Rh", "Rh", "Rh", "La", "La", "La", "La", "Rh", "Rh", "Rh", "Rh", "Rh", "Rh", "Rh", "Rh", "Rh", "Rh", "Rh", "Rh"], "cartesian_positions_angstrom": [[-5.002, 3.637, -16.126], [-3.984, -1.392, -16.096], [-7.864, -4.766, -15.824], [-8.881, 0.1, -15.674], [-2.967, 1.225, -15.117], [-6.805, -1.96, -15.051], [-7.932, 3.072, -15.001], [-3.964, 6.278, -15.431], [-5.88, 0.996, -14.775], [-4.744, -4.04, -14.49], [-1.223, -1.007, -14.327], [-2.248, 3.896, -14.33], [-6.762, -5.689, -12.991], [-7.293, -3.249, -12.969], [-5.494, -1.37, -12.928], [-8.038, 1.778, -12.836], [-3.935, 6.05, -13.081], [-3.553, 0.524, -12.809], [-7.82, -0.772, -12.575], [-1.376, 1.565, -12.468], [-6.49, 3.656, -12.502], [-2.427, 7.475, -11.835], [-3.302, -2.103, -11.998], [-5.784, 0.899, -11.719], [-2.099, 5.16, -11.511], [-1.743, -0.499, -11.208], [-6.094, 5.647, -11.325], [-8.978, 3.103, -10.913], [-5.912, -2.742, -10.927], [-3.846, 3.042, -10.717], [-0.612, 3.195, -10.727], [-7.998, 0.593, -10.552], [-4.572, -0.678, -10.496], [-3.991, 6.308, -10.38], [-6.743, 2.725, -10.368], [-1.537, 1.283, -9.668], [-5.779, -3.216, -8.523], [-9.458, 3.356, -8.501], [-3.89, 0.0, -8.291], [-7.783, 0.023, -8.258], [-1.844, 3.305, -8.172], [-5.865, 3.355, -8.202], [-3.87, 6.721, -8.126], [-3.839, 4.438, -7.503], [-7.646, -2.198, -7.472], [-7.734, 4.589, -7.482], [-5.829, 1.123, -7.454], [-3.919, -2.209, -7.448], [-1.935, 7.881, -7.448], [-1.967, 1.104, -7.396], [-7.693, -2.221, -5.104], [-1.923, 7.773, -5.104], [-5.77, 1.11, -5.104], [-7.693, 4.442, -5.104], [-1.923, 1.11, -5.104], [-3.846, 4.442, -5.104], [-3.846, -2.221, -5.104], [-5.77, -1.11, -4.318], [-7.693, 2.221, -4.318], [-3.846, 2.221, -4.318], [-5.77, 5.552, -4.318], [-7.693, -4.442, -4.318], [-1.923, 5.552, -4.318], [-1.923, -1.11, -4.318], [-5.77, -1.11, -1.963], [-7.693, 2.221, -1.963], [-3.846, 2.221, -1.963], [-5.77, 5.552, -1.963], [-7.693, -4.442, -1.963], [-1.923, 5.552, -1.963], [-1.923, -1.11, -1.963], [-3.846, 0.0, -1.178], [-5.77, 3.331, -1.178], [-1.923, 3.331, -1.178], [-3.846, 6.662, -1.178], [-5.77, -3.331, -1.178], [-7.693, 0.0, -1.178], [-1.923, 9.993, -1.178], [-3.846, 0.0, 1.178], [-5.77, 3.331, 1.178], [-1.923, 3.331, 1.178], [-3.846, 6.662, 1.178], [-5.77, -3.331, 1.178], [-7.693, 0.0, 1.178], [-1.923, 9.993, 1.178], [-1.923, 1.11, 1.963], [-3.846, 4.442, 1.963], [-7.693, -2.221, 1.963], [-1.923, 7.773, 1.963], [-3.846, -2.221, 1.963], [-5.77, 1.11, 1.963], [-7.693, 4.442, 1.963], [-1.923, 1.11, 4.318], [-3.846, 4.442, 4.318], [-7.693, -2.221, 4.318], [-1.923, 7.773, 4.318], [-3.846, -2.221, 4.318], [-5.77, 1.11, 4.318], [-7.693, 4.442, 4.318], [-7.693, -4.442, 5.104], [-1.923, 5.552, 5.104], [-5.77, -1.11, 5.104], [-7.693, 2.221, 5.104], [-1.923, -1.11, 5.104], [-3.846, 2.221, 5.104], [-5.77, 5.552, 5.104], [-5.621, -0.96, 7.431], [-3.788, 2.26, 7.429], [-7.648, 2.282, 7.451], [-7.654, -4.394, 7.459], [-5.779, 5.657, 7.445], [-1.874, 5.641, 7.484], [-1.81, -1.015, 7.547], [-5.707, 3.396, 8.115], [-7.628, 0.066, 8.201], [-1.893, 3.337, 8.246], [-5.788, -3.238, 8.268], [-3.762, 0.135, 8.374], [-3.87, 6.677, 8.315], [-9.399, 3.476, 8.447], [-6.283, -1.31, 9.778], [-2.633, 5.158, 9.827], [-6.542, 4.056, 10.23], [-4.743, -3.46, 10.372], [-2.18, 2.813, 10.573], [-6.834, -5.603, 10.64], [-8.375, -0.415, 10.587], [-4.008, 0.654, 10.69], [-1.58, -1.137, 10.676], [-4.548, 5.752, 11.047], [-7.029, -3.181, 11.128], [-4.53, 3.376, 11.256], [-4.724, -1.372, 11.612], [-6.015, 1.528, 11.696], [-8.282, 1.451, 11.999], [-6.946, -1.106, 12.512], [-0.724, 2.185, 12.597], [-2.982, 1.808, 12.614], [-4.943, 7.414, 12.746], [-9.371, 3.37, 12.864], [-6.889, 5.114, 13.163], [-2.379, 4.998, 13.105], [-4.653, 0.405, 13.373], [-2.62, 7.933, 13.616], [-4.821, 2.933, 13.632], [-7.341, -2.915, 13.971], [-4.997, -1.834, 14.111], [-7.169, 1.211, 14.828], [-2.212, 0.024, 15.118], [-5.819, 3.985, 15.514], [-1.044, 2.68, 15.628], [-5.834, -3.307, 15.714], [-2.214, 7.607, 15.961], [-4.951, -0.54, 16.048], [-4.776, 6.686, 16.194], [-8.774, 3.857, 16.202], [-3.919, 2.369, 16.598], [-8.078, -1.422, 16.566], [-6.39, 2.803, 18.004], [-2.635, 6.184, 18.34], [-5.297, -2.135, 18.127], [-1.521, 1.217, 18.026], [-4.508, 4.44, 18.682], [-8.25, 1.117, 18.08], [-3.408, -0.445, 18.174], [-7.258, -3.799, 18.136], [-6.744, 5.341, 17.909], [-2.916, 8.731, 18.374], [-5.816, 0.332, 18.446], [-2.004, 3.69, 18.48], [-4.945, 7.082, 19.857], [-8.632, 3.722, 19.709], [-3.984, 2.002, 20.103], [-7.724, -1.27, 19.948], [-6.782, 1.549, 20.626], [-2.925, 4.866, 20.786], [-5.806, -3.531, 20.461], [-2.049, -0.101, 20.606], [-5.838, 4.338, 21.42], [-2.019, 7.635, 21.142], [-4.892, -0.752, 21.345], [-1.023, 2.584, 21.125], [-7.224, 0.139, 22.988], [-3.432, 3.475, 23.047], [-6.336, -4.881, 22.822], [-2.573, -1.538, 23.001], [-5.396, 1.84, 23.355], [-1.478, 5.157, 23.093], [-4.466, -3.282, 23.407], [-0.576, 0.107, 22.861], [-7.772, 2.632, 22.814], [-3.954, 5.992, 23.015], [-6.767, -2.361, 22.778], [-2.969, 0.988, 23.086]]}}], "notes_on_the_results": {"notes": ["in all of its cells the two crystals have mixed, so the interface isn't abrupt: the barrier there is that of the mixed layer found, and not of the contact's own crystal and face, and the interface energy includes the heat of that reaction, as far as this thin cell and short search let it go", "the search could add or remove atoms at the chemical potentials given, as if from a reservoir, and the interface energy includes what that gained; had the two crystals been their only source, with pure elements left over, the same cells would give −1.10 J/m², or less if those elements reacted in turn"]}, "run_times": ["structure search with the learned potential PET-MAD, 3 runs (194 to 216 atoms): 903 to 1,291 s each on 16 vCPUs (AMD EPYC, Intel Xeon).", "r²SCAN relaxation in our DFT code, 3 runs (194 to 216 atoms): 429 to 708 s each on 16 vCPUs (AMD EPYC, Intel Xeon).", "r²SCAN single point in our DFT code (216 atoms): 760 s on 60 vCPUs (AMD EPYC).", "r²SCAN single point in our DFT code, 2 runs (194 atoms): 188 to 194 s each on 60 vCPUs (AMD EPYC)."]}